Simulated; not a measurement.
{"formula": "CuCdF5", "space_group": "P-1", "property": "relaxed structure and formation energy", "method": {"name": "r²SCAN", "program": "dft", "known_error": "On oxides and halides in our tests, it missed measured formation enthalpies by 0.07 eV per atom and volumes by 1% on average. Its competing phases and elements may have used any of our builds. Put on one zero, their energies agreed within 0.13 meV per atom in nine of ten, but about one magnetic run in fifty ended in another state."}, "notes": ["A learned potential took the relaxation's first steps, and DFT finished it. No distortion of lower symmetry was looked for, except any that an order of spins or orbitals brings, so the crystal may be unstable against one.", "The hull is built from a list of measured and predicted phases of these elements, in the same method. Most of those were relaxed by a learned potential and then loosely by DFT, which in a few left the potential's cell as it was.", "In our tests the cohesive energies of 22 transition metals missed by 0.4 eV per atom on average, and a compound carries its elements' errors in proportion.", "A label such as Cu1 counts that element's sites, in the structure's order.", "The formation energy is relative to fcc Cu, hcp Cd and F₂ molecules.", "Its gap is called direct or indirect in the zone of the magnetic cell, which is twice as large as the crystal's primitive cell and folds its bands.", "r²SCAN can choose the wrong magnetic order, or give one to a crystal that really has none."], "caution": "Some of these results are doubtful; see the notes after them.", "structure": {"cell": {"a": 5.342, "b": 5.387, "c": 7.428, "alpha": 69.84, "beta": 69.48, "gamma": 71.9}, "sites": [["Cu", "1a", 0, 0, 0], ["Cu", "1b", 0, 0, 0.5], ["Cd", "2i", 0.4566, 0.5416, 0.2495], ["F", "2i", 0.0763, 0.9466, 0.2439], ["F", "2i", 0.2441, 0.6575, 0.9969], ["F", "2i", 0.264, 0.676, 0.5451], ["F", "2i", 0.2692, 0.1992, 0.3988], ["F", "2i", 0.2993, 0.1582, 0.8651]], "relaxed_in": "r²SCAN", "before_relaxation": {"source": "a calculated one, made by putting other elements into a structure from the Materials Project or the Crystallography Open Database and relaxing it with the learned potential PET-OMat", "space_group": "C2/c", "cell": {"a": 8.952, "b": 6.411, "c": 7.646, "beta": 115.55}, "sites": [["Cu", "4a", 0, 0, 0], ["Cd", "4e", 0, 0.4544, 0.25], ["F", "4e", 0, 0.0733, 0.25], ["F", "8f", 0.0205, 0.2963, 0.9774], ["F", "8f", 0.2312, 0.0312, 0.6227]]}}, "values": {"formation_energy_eV_per_atom": -2.002, "energy_above_hull_meV_per_atom": 18, "cohesive_energy_eV_per_atom": 3.34, "band_gap_eV": 1.07, "gap_is_direct": true, "least_direct_gap_eV": 1.07, "density_g_per_cm3": 4.9, "volume_Å3_per_atom": 13.11, "magnetic_order": "antiferromagnetic", "kind_of_order_is_decided_in_this_method": true, "net_moment_μB_per_formula_unit": 0.0, "dimensions_of_bonding": 3, "is_polar": false, "nearest_neighbours_Å": {"Cu–F": 1.85, "Cd–F": 2.14}, "neighbours": {"Cu1 and Cu2": "6 F at 1.85 to 1.90 Å [CuF₆ octahedron, angles 85 to 95°]", "Cd": "7 F at 2.14 to 2.48 Å", "F1": "2 Cu at 1.90 Å (155° apart) and 1 Cd at 2.48 Å", "F2 and F3": "1 Cu at 1.88 to 1.90 Å and 2 Cd at 2.28 to 2.34 Å", "F4 and F5": "1 Cu at 1.85 Å and 1 Cd at 2.14 to 2.15 Å (Cu–F–Cd 159°)"}, "shortest_distances_of_other_pairs_Å": {"Cu–Cd": 3.43, "Cu–Cu": 3.71, "Cd–Cd": 3.74}, "lowest_mixture_of_other_formulas": [{"formula": "CuF3", "space_group": "R-3c", "share_of_atoms": 0.571, "formation_energy_eV_per_atom": -1.662, "structure_is_from": "our own calculations"}, {"formula": "CdF2", "space_group": "Fm-3m", "share_of_atoms": 0.429, "formation_energy_eV_per_atom": -2.495, "structure_is_from": "the Materials Project"}], "energy_above_that_mixture_meV_per_atom": 18}, "notes_on_the_results": {"notes": ["The crystal's relaxation began in space group C2/c with 14 atoms in the primitive cell, and didn't keep that symmetry.", "Through its 6 F, each Cu shares edges with 2 Cd, and corners with 2 Cu (Cu–F–Cu 155°) and 4 Cd. Through its 7 F, Cd shares edges with 2 Cu and 2 Cd, and corners with 4 Cu.", "Another structure of this formula, one from Alexandria in space group C2/c, lies 2 meV per atom above the crystal, which counts as a tie, and its volume is about 2% larger.", "Without a U, the gap in r²SCAN of a compound with moments on an open d shell can be several times too narrow."]}, "run_times": {"relaxation_and_ground_state": ["The learned potential PET-MAD, first guess at the structure, which DFT may not use (14 atoms): 11 s on 4 vCPUs (Intel Xeon).", "r²SCAN single point, 7 runs (14 atoms): from 6 s (75 k-points, light settings) to 10 s (80 k-points, spin-polarised, light settings) on 4 vCPUs (AMD EPYC), summing to 60 s.", "r²SCAN single point, 11 runs (spin-polarised): from 5 s (14 atoms, 75 k-points, light settings) to 23 s (28 atoms, 120 k-points) on 16 vCPUs, summing to 1.9 min.", "r²SCAN relaxation, 2 runs (spin-polarised): 29 s (14 atoms, 245 k-points, 7 steps) and 69 s (28 atoms, 64 k-points, 9 steps) on 16 vCPUs (Intel Xeon).", "r²SCAN single point with band energies, 3 runs (28 atoms, 120 k-points, spin-polarised): from 25 s (bands at 15 k-points) to 50 s (bands at 111 k-points) on 16 vCPUs (AMD EPYC), summing to 2.0 min.", "Together these used 93 vCPU-minutes."]}}